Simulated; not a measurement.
{"formula": "CoAs2O4", "space_group": "P4_2/m", "property": "phonon spectrum", "method": {"name": "harmonic phonons by finite displacements in r²SCAN+U", "program": "The DFT code for the forces and phonopy 4.13 for the interpolation, with our own scripts for the force constants and sums", "known_error": "In our tests of r²SCAN on magnetic insulators, mostly with a U, the highest optical frequency at Γ, without any longitudinal shift, was typically 1% from the measured one and at worst 35% (17 crystals), and the entropy, which lacks the spins' part, up to 22% too low (4)."}, "notes": ["The force constants are from frozen waves at 6 distinct wavevectors, on a superlattice that is at least 11 Å across.", "The LO–TO splitting is from Born charges and ε∞ found by perturbation theory with PBEsol+U, on the crystal as relaxed in PBEsol+U, with a U of 3.32 eV on Co, so the longitudinal modes and the highest frequency are less sure than the rest.", "The sums over the modes are given whether or not the crystal survives to each temperature, and leave out anharmonicity, thermal expansion and the spins' part.", "An instability between the calculated wavevectors could be missed, as could a weak one to a uniform strain.", "The Debye temperature is that of a Debye spectrum with the same mean frequency, and can lie far from the usual one, which rests on the sound waves.", "The dispersion's lines are in the reciprocal axes of the conventional cell, and run from Γ up to the wave that doubles the primitive cell. A point with * is interpolated, which is least sure for the lowest branches, and can make a real mode imaginary. At ζ = 0 the longitudinal modes have their shift for that direction.", "The remaining notes are on the crystal's structure and ground state.", "In our tests on oxides, the gap in r²SCAN with a U missed measured ones by 0.5 eV on average, and was about as often too wide as too narrow.", "r²SCAN+U can choose the wrong magnetic order, or give one to a crystal that really has none.", "With a U, an order of the d orbitals can distort a crystal far more than it really does."], "caution": "Some of these results are doubtful; see the notes after them.", "values": {"has_imaginary_modes": false, "highest_frequency_cm-1": 816, "optical_frequencies_at_gamma_cm-1": [51, 76, 76, 89, 99, 99, 99, 115, 117, 129, 129, 129, 134, 134, 139, 146, 146, 152, 152, 152, 160, 175, 186, 196, 196, 196, 197, 197, 200, 212, 232, 251, 258, 258, 261, 276, 276, 278, 278, 290, 322, 352, 352, 354, 378, 378, 390, 396, 398, 398, 409, 409, 416, 426, 432, 432, 446, 449, 449, 450, 468, 502, 505, 521, 521, 526, 526, 550, 559, 577, 577, 587, 626, 720, 720, 738, 757, 757, 768, 788, 816], "frequencies_at_zone_boundary_cm-1": {"M": [29, 30, 58, 58, 68, 68, 74, 76, 82, 82, 117, 117, 124, 135, 138, 143, 143, 143, 149, 149, 154, 156, 158, 161, 189, 189, 189, 194, 195, 199, 199, 199, 214, 214, 252, 252, 256, 256, 264, 274, 277, 278, 306, 306, 350, 353, 377, 377, 388, 393, 399, 405, 410, 410, 415, 415, 424, 424, 437, 438, 444, 444, 448, 448, 521, 522, 524, 525, 535, 535, 554, 554, 583, 588, 596, 596, 739, 746, 756, 756, 762, 770, 806, 806], "X": [50, 51, 53, 54, 75, 75, 82, 82, 89, 92, 110, 112, 112, 112, 135, 137, 146, 148, 151, 152, 154, 154, 157, 158, 177, 178, 178, 180, 197, 197, 208, 210, 229, 231, 255, 259, 264, 267, 268, 270, 270, 274, 307, 308, 352, 352, 370, 370, 385, 387, 405, 406, 407, 409, 414, 415, 418, 421, 441, 441, 447, 448, 459, 460, 510, 510, 516, 517, 541, 541, 556, 558, 580, 581, 604, 607, 727, 732, 752, 753, 774, 779, 806, 808], "Z": [66, 66, 80, 80, 84, 84, 99, 99, 109, 109, 115, 115, 121, 121, 135, 135, 140, 140, 147, 147, 163, 163, 173, 173, 181, 181, 212, 212, 217, 217, 218, 218, 226, 226, 232, 232, 249, 249, 251, 251, 262, 262, 270, 270, 375, 375, 384, 384, 396, 396, 404, 404, 417, 417, 419, 419, 430, 430, 466, 466, 490, 490, 504, 504, 508, 508, 511, 511, 538, 538, 565, 565, 584, 584, 650, 650, 718, 718, 751, 751, 755, 755, 793, 793], "R": [70, 72, 76, 77, 84, 85, 88, 89, 106, 109, 114, 115, 119, 120, 120, 124, 147, 153, 154, 160, 172, 175, 176, 179, 193, 195, 200, 201, 204, 207, 207, 208, 222, 224, 225, 227, 251, 254, 256, 260, 265, 269, 269, 271, 378, 378, 379, 380, 398, 403, 404, 405, 416, 417, 422, 423, 436, 438, 443, 444, 494, 496, 497, 498, 512, 513, 514, 515, 550, 552, 556, 559, 594, 595, 614, 618, 725, 733, 746, 754, 770, 777, 778, 784], "A": [78, 78, 80, 80, 83, 83, 84, 84, 99, 99, 103, 103, 137, 137, 138, 138, 142, 142, 148, 148, 166, 166, 168, 168, 187, 187, 197, 197, 222, 222, 223, 223, 226, 226, 228, 228, 254, 254, 258, 258, 261, 261, 261, 261, 388, 388, 388, 388, 393, 393, 393, 393, 424, 424, 427, 427, 427, 427, 437, 437, 504, 504, 507, 507, 507, 507, 510, 510, 555, 555, 558, 558, 594, 594, 596, 596, 744, 744, 755, 755, 767, 767, 778, 778]}, "dispersion_cm-1": {"(ζ, 0, 0)": {"ζ = 0": [0, 0, 0, 51, 76, 76, 89, 99, 99, 102, 115, 117, 129, 129, 129, 134, 134, 139, 146, 146, 152, 152, 153, 160, 175, 186, 196, 196, 197, 197, 200, 200, 212, 232, 251, 258, 261, 264, 276, 276, 278, 279, 290, 322, 352, 352, 354, 378, 390, 393, 396, 398, 409, 409, 409, 416, 426, 432, 432, 446, 449, 449, 450, 468, 502, 505, 521, 521, 526, 550, 553, 559, 577, 583, 587, 626, 720, 738, 751, 757, 768, 786, 788, 816], "ζ = 1/4*": [26, 31, 41, 55, 69, 78, 87, 91, 96, 104, 110, 112, 115, 122, 135, 136, 136, 147, 150, 150, 152, 154, 155, 159, 174, 180, 186, 191, 196, 199, 200, 210, 223, 229, 256, 256, 263, 264, 270, 273, 274, 277, 297, 317, 352, 352, 358, 379, 387, 391, 395, 402, 409, 409, 414, 415, 424, 427, 436, 443, 446, 449, 451, 469, 502, 507, 518, 524, 530, 548, 554, 559, 578, 582, 593, 619, 723, 736, 753, 754, 768, 784, 795, 814], "ζ = 1/2": [50, 51, 53, 54, 75, 75, 82, 82, 89, 92, 110, 112, 112, 112, 135, 137, 146, 148, 151, 152, 154, 154, 157, 158, 177, 178, 178, 180, 197, 197, 208, 210, 229, 231, 255, 259, 264, 267, 268, 270, 270, 274, 307, 308, 352, 352, 370, 370, 385, 387, 405, 406, 407, 409, 414, 415, 418, 421, 441, 441, 447, 448, 459, 460, 510, 510, 516, 517, 541, 541, 556, 558, 580, 581, 604, 607, 727, 732, 752, 753, 774, 779, 806, 808]}, "(ζ, ζ, 0)": {"ζ = 0": [0, 0, 0, 51, 76, 76, 89, 99, 99, 102, 115, 117, 129, 129, 129, 134, 134, 139, 146, 146, 152, 152, 153, 160, 175, 186, 196, 196, 197, 197, 200, 200, 212, 232, 251, 258, 261, 264, 276, 276, 278, 279, 290, 322, 352, 352, 354, 378, 390, 393, 396, 398, 409, 409, 409, 416, 426, 432, 432, 446, 449, 449, 450, 468, 502, 505, 521, 521, 526, 550, 553, 559, 577, 583, 587, 626, 720, 738, 751, 757, 768, 786, 788, 816], "ζ = 1/4*": [18, 36, 58, 62, 67, 75, 82, 84, 85, 92, 112, 116, 116, 131, 133, 137, 139, 145, 149, 151, 153, 154, 158, 158, 176, 178, 190, 191, 193, 199, 200, 204, 225, 230, 253, 255, 264, 266, 267, 268, 275, 276, 301, 314, 351, 352, 363, 382, 385, 396, 399, 400, 409, 409, 412, 414, 422, 428, 435, 442, 445, 448, 449, 465, 506, 512, 522, 525, 530, 545, 553, 558, 579, 584, 594, 612, 730, 741, 748, 756, 765, 781, 799, 812], "ζ = 1/2": [29, 30, 58, 58, 68, 68, 74, 76, 82, 82, 117, 117, 124, 135, 138, 143, 143, 143, 149, 149, 154, 156, 158, 161, 189, 189, 189, 194, 195, 199, 199, 199, 214, 214, 252, 252, 256, 256, 264, 274, 277, 278, 306, 306, 350, 353, 377, 377, 388, 393, 399, 405, 410, 410, 415, 415, 424, 424, 437, 438, 444, 444, 448, 448, 521, 522, 524, 525, 535, 535, 554, 554, 583, 588, 596, 596, 739, 746, 756, 756, 762, 770, 806, 806]}, "(0, 0, ζ)": {"ζ = 0": [0, 0, 0, 51, 76, 76, 89, 99, 99, 99, 115, 123, 129, 129, 129, 134, 134, 139, 146, 146, 152, 152, 152, 160, 175, 186, 196, 196, 196, 197, 197, 201, 212, 232, 251, 258, 258, 261, 276, 276, 278, 278, 290, 322, 352, 352, 354, 378, 378, 390, 396, 398, 398, 409, 409, 419, 426, 432, 432, 449, 449, 450, 468, 502, 505, 521, 521, 526, 526, 550, 559, 577, 577, 587, 626, 645, 720, 720, 738, 757, 757, 768, 788, 816], "ζ = 1/4*": [36, 36, 59, 77, 88, 88, 95, 100, 100, 100, 117, 117, 118, 130, 130, 133, 134, 142, 151, 151, 154, 158, 168, 168, 185, 186, 188, 188, 203, 208, 212, 212, 217, 227, 244, 247, 247, 257, 260, 260, 272, 272, 279, 308, 360, 370, 370, 386, 386, 391, 396, 401, 401, 406, 413, 423, 435, 441, 441, 475, 475, 483, 483, 495, 499, 512, 512, 523, 523, 536, 564, 576, 576, 593, 636, 650, 719, 719, 742, 756, 756, 762, 787, 808], "ζ = 1/2": [66, 66, 80, 80, 84, 84, 99, 99, 109, 109, 115, 115, 121, 121, 135, 135, 140, 140, 147, 147, 163, 163, 173, 173, 181, 181, 212, 212, 217, 217, 218, 218, 226, 226, 232, 232, 249, 249, 251, 251, 262, 262, 270, 270, 375, 375, 384, 384, 396, 396, 404, 404, 417, 417, 419, 419, 430, 430, 466, 466, 490, 490, 504, 504, 508, 508, 511, 511, 538, 538, 565, 565, 584, 584, 650, 650, 718, 718, 751, 751, 755, 755, 793, 793]}}, "density_of_states": {"bin_width_cm-1": 50, "percent_of_modes": [1, 10, 11, 12, 9, 9, 1, 8, 11, 5, 8, 5, 2, 0, 3, 5, 1]}, "mean_frequency_cm-1": 340, "mean_frequency_by_element_cm-1": {"Co": 215, "As": 226, "O": 428}, "debye_temperature_of_the_mean_frequency_K": 652, "widest_gap_cm-1": 66, "branch_groups": [{"branches": 44, "range_cm-1": [0, 322], "kinetic_energy_percent": {"As": 43, "O": 33, "Co": 24}}, {"branches": 32, "range_cm-1": [350, 652], "kinetic_energy_percent": {"O": 82, "As": 13}}, {"branches": 8, "range_cm-1": [718, 816], "kinetic_energy_percent": {"O": 88, "As": 11}}], "zero_point_energy_meV_per_atom": 63.2, "vibrational_free_energy_meV_per_atom": {"50 K": 63, "100 K": 61, "200 K": 50, "298 K": 32, "600 K": -61, "1000 K": -240}, "vibrational_entropy_J_per_K_mol_atoms": {"50 K": 1.8, "100 K": 6.0, "200 K": 14.4, "298 K": 21.5, "600 K": 36.6, "1000 K": 48.7}, "isochoric_heat_capacity_J_per_K_mol_atoms": {"50 K": 3.7, "100 K": 8.8, "200 K": 15.7, "298 K": 19.4, "600 K": 23.2, "1000 K": 24.3}, "isochoric_specific_heat_at_298_K_J_per_g_K": 0.498, "mean_on_site_force_constant_N_per_m": {"Co": 198, "As": 353, "O": 212}, "rms_displacement_along_one_axis_at_298_K_Å": {"Co": 0.085, "As": 0.091, "O": 0.106}, "rms_displacement_along_one_axis_at_0_K_Å": {"Co": 0.042, "As": 0.04, "O": 0.06}, "rms_displacement_by_axis_at_298_K_Å": {"Co": {"c": 0.071, "perpendicular to c": 0.091}, "As": {"c": 0.085, "perpendicular to c": 0.093}, "O": {"c": 0.083, "perpendicular to c": 0.116}}}, "structure": {"cell": {"a": 8.382, "c": 5.649}, "sites": [["Co", "4i", 0, 0.5, 0.2468], ["As", "4j", 0.1705, 0.1851, 0], ["As", "4j", 0.3266, 0.6897, 0], ["O", "4j", 0.1387, 0.39, 0], ["O", "4j", 0.3615, 0.8932, 0], ["O", "8k", 0.1815, 0.6859, 0.2492]], "relaxed_in": "r²SCAN+U (U = 2.3 eV on Co)", "starting_structure": "a calculated one from the Materials Project"}, "ground_state": {"method": "r²SCAN+U", "program": "dft", "energy_above_hull_meV_per_atom": 0, "magnetic_order": "antiferromagnetic"}, "notes_on_the_results": {"notes": ["The optical frequencies at Γ are without the shift of the longitudinal modes, which takes none above the highest.", "The zone's boundary is listed only where a wave doubles the cell. The softest mode there has 44% of its kinetic energy on As, 33% on Co and 23% on O, and moves the atoms mostly perpendicular to c.", "The forces are those of its calculated antiferromagnetic order at 0 K.", "Its d or f orbitals are ordered, and how its modes split depends on which of their states the search found.", "The remaining notes are on the crystal's structure and ground state.", "The crystal's structure is within 0.1 Å of space group P4_2/mbc.", "The crystal's relaxation began in space group P4_2/mbc with 28 atoms in the primitive cell, and didn't keep that symmetry."]}, "run_times": {"this_property": ["r²SCAN+U single point, 109 runs (spin-polarised): from 31 s (28 atoms, 64 k-points) to 3.8 min (56 atoms, 32 k-points) on 16 vCPUs, summing to 3.9 h.", "PBEsol+U single point, 2 runs (28 atoms, 24 k-points, spin-polarised): 28 s each on 4 vCPUs (AMD EPYC).", "PBEsol+U search for the lowest filling of the orbitals (28 atoms, 8 k-points, spin-polarised, light settings): 1.7 min on 4 vCPUs (AMD EPYC).", "PBEsol+U relaxation, 2 runs (28 atoms, spin-polarised): 28 s (24 k-points, 8 steps) and 39 s (128 k-points, 2 steps) on 16 vCPUs (AMD EPYC).", "PBEsol+U single point with band energies, 2 runs (28 atoms, 128 k-points, spin-polarised): 28 s (bands at 6 k-points) and 41 s (bands at 46 k-points) on 16 vCPUs (AMD EPYC).", "PBEsol+U DFPT permittivity and Born charges with their ground state (28 atoms, 54 k-points, 96-point k-mesh for the field's response in a reduced basis, spin-polarised): 16 min on 16 vCPUs (AMD EPYC).", "phonopy, phonon spectrum and thermal properties from given force constants (28 atoms): 5 s on 4 vCPUs (AMD EPYC).", "phonopy, phonon density of states from given force constants (28 atoms): 3 s on 4 vCPUs (AMD EPYC).", "phonopy, phonon dispersion from given force constants (28 atoms): 2 s on 4 vCPUs (AMD EPYC).", "Together these used 68 vCPU-hours."]}}